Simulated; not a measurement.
{"formula": "Ca6Mg5Zn", "space_group": "Cmmm", "property": "orbital make-up of the electronic states", "method": {"name": "r²SCAN, with Löwdin's projections of the states", "program": "our DFT code", "known_error": "In our tests on 61 crystals, our DFT code and VASP agreed within 0.05 eV on a centre and 1 point on a share nine times in ten, but another choice of orbitals often changes a share by 10 to 60% of itself, and typically moves a centre by 0.1 eV, or by 0.3 for an early metal's d and 0.7 for a metal's p."}, "notes": ["Our DFT code projects the states on free atoms' orbitals, made orthogonal by Löwdin's method, and our own script averages over energy, so counts and shares are approximate.", "A shell's centre is the mean energy of the middle 80% of its filled states, over all its element's atoms, and its marks are the means around their 10% and 90% points. Its count includes its share of the bonds, so a formally empty shell has one too.", "In our tests against measurement (in arXiv:1505.05245 and arXiv:2007.11150), r²SCAN put the d states of Zn and Cd 1.6 to 3.2 eV too high.", "Energies are from the Fermi level, and states are counted down to −17 eV. A shell may have gaps between its marks, so its centre is a mean and needn't be a level. Weight in a distant band can pull a mark far out, and the centre too.", "Densities of states are of both spins, and are converged to about 5%, except beside narrow peaks and in dips. Those at the Fermi level are averaged over about 0.1 eV, so beside a steep edge they take in its tail.", "The empty d shell of Ca is projected on for the shares, and not for the counts.", "The d shell of Ca is wide enough to take in part of the neighbours' states, so its weight at the Fermi level can be too high."], "caution": "Some of these results are doubtful; see the notes after them.", "structure": {"cell": {"a": 5.534, "b": 16.631, "c": 7.848}, "sites": [["Ca", "4k", 0, 0, 0.2644], ["Ca", "8n", 0, 0.3405, 0.257], ["Mg", "2b", 0.5, 0, 0], ["Mg", "4i", 0, 0.1693, 0], ["Mg", "4j", 0, 0.1748, 0.5], ["Zn", "2c", 0.5, 0, 0.5]], "relaxed_in": "r²SCAN", "starting_structure": "a calculated one from the Alexandria database"}, "values": {"filled_shells": {"Zn 3d": {"electrons_per_atom": 10.0, "centre_eV": -7.02, "lower_mark_eV": -7.1, "upper_mark_eV": -7.0}}, "states_at_the_fermi_level_per_eV_per_atom": 0.7, "mean_states_per_eV_per_atom_in_ranges_from_the_fermi_level": {"−1.5 to 0 eV": 0.6, "−0.3 to 0 eV": 0.83, "0 to 0.3 eV": 0.69, "0 to 1.5 eV": 0.62}, "shares_at_the_fermi_level_percent": {"Ca 3d": 54, "the rest": 46}, "states_at_the_fermi_level_per_eV_per_atom_of_its_element": {"Ca 3d": 0.75, "Zn 3d": 0.004}}, "ground_state": {"method": "r²SCAN", "program": "our DFT code", "energy_above_hull_meV_per_atom": 33, "magnetic_order": "none"}, "notes_on_the_results": {"notes": ["Within 1.5 eV of the Fermi level the density of states, per eV and atom and averaged over about 0.1 eV, is highest (0.95) at −0.30 eV. Within 1.5 eV of the Fermi level it is lowest (0.36) at the lower end of that range.", "The rest of the states lies in shells that aren't named, such as most elements' outer s, or in no orbital, as between the atoms. At the Fermi level it is so large that the named shells are a poor description. Most metals' empty p shells aren't projected on, so their neighbours' counts and shares take in part of that weight."]}, "run_times": {"this_property": ["Our DFT code, r²SCAN single point with density of states, 2 runs (12 atoms, 245 k-points, 1,521-point k-mesh for the density of states): 42 to 43 s each on 16 vCPUs (AMD EPYC).", "Of these, the runs added for the analysis of the shells (methods run: r²SCAN) used 11 vCPU-minutes.", "Of these, the runs added for the analysis of the Fermi level (methods run: r²SCAN) used 11 vCPU-minutes.", "A calculation may also rest on runs that weren't added for it."]}}